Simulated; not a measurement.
{"formula": "EuI2", "space_group": "Pnma", "property": "magnetic ordering temperature, exchange couplings and magnons", "method": {"name": "r²SCAN+U (U = 5.4 eV on Eu) linear response, with a classical Monte Carlo", "program": "The DFT code and UppASD 6.0.2", "known_error": "It gave 0.5 to 2.9 times the measured one, and came within a quarter for none."}, "notes": ["These values belong to the calculated collinear order, which may well not be the real one, and another order would have others.", "The spins are turned slightly, with all the electrons free to relax, and the energy is mapped on E = −Σ J e·e over pairs of unit vectors, so a positive J favours parallel spins.", "The model leaves out anisotropy, which can hold a collinear order against a small gain.", "The Curie–Weiss temperature is much rougher than an ordering temperature, and can have the wrong sign where couplings compete.", "A coupling's neighbours are the number of such pairs that an atom of its first site has, on average.", "With the same couplings, quantum spins S would have mean-field and Curie–Weiss temperatures (S + 1)/S times as large as these classical ones.", "The model leaves out the spins' dipolar energy, which matters where they order at a few kelvin.", "With a U the couplings and magnons may still be too strong. Classical spins order too low, which can hide that in the temperature.", "The values leave out spin–orbit coupling.", "The remaining notes are on the crystal's structure and ground state.", "r²SCAN can make the volume of a compound of divalent Eu 5% too small.", "r²SCAN puts europium's filled 4f states too high, so the real gap may be much wider than r²SCAN's.", "With spin–orbit coupling a gap in r²SCAN+rVV10 is usually too narrow, so it needn't be nearer the real one than the gap without.", "r²SCAN+rVV10 can choose the wrong magnetic order, or give one to a crystal that really has none."], "caution": "Some of these results are doubtful; see the notes after them.", "structure": {"cell": {"a": 12.216, "b": 4.788, "c": 8.337}, "sites": [["Eu", "4c", 0.1729, 0.25, 0.129], ["I", "4c", 0.3815, 0.25, 0.8815], ["I", "4c", 0.3938, 0.25, 0.3712]], "relaxed_in": "r²SCAN+rVV10", "starting_structure": "a measured one from the Crystallography Open Database"}, "values": {"curie_temperature_K": null, "mean_field_temperature_K": null, "curie_weiss_temperature_K": 2.2, "model_keeps_the_order": false, "magnon_bandwidth_meV": null, "mean_spins_with_what_they_induce_μB": {"Eu": 7.0}, "chief_couplings": [{"pair": "Eu–Eu", "distance_Å": 4.79, "neighbours": 2, "J_meV": 0.11}, {"pair": "Eu–Eu", "distance_Å": 5.16, "neighbours": 4, "J_meV": 0.09}, {"pair": "Eu–Eu", "distance_Å": 5.31, "neighbours": 2, "J_meV": 0.11}, {"pair": "Eu–Eu", "distance_Å": 6.43, "neighbours": 2, "J_meV": -0.08}, {"pair": "Eu–Eu", "distance_Å": 8.34, "neighbours": 2, "J_meV": -0.02}]}, "measured": ["Measured on EuI2 (monoclinic, P21/c): Curie-Weiss temperature 5 K."], "ground_state": {"method": "r²SCAN+rVV10", "program": "dft", "energy_above_hull_meV_per_atom": 0, "magnetic_order": "ferromagnetic"}, "notes_on_the_results": {"notes": ["Europium's couplings are weak, so they can be sensitive to the PAW data, to the U, and to the orbitals on which that acts, which here are orthogonalised pseudo-atomic ones.", "In this calculation it is an insulator.", "All of one atom's couplings add up to: Eu +0.56 meV. The model fades them out between 7 and 14 Å, and each sum is of the faded ones, though the chief couplings are given whole.", "Cooled in UppASD, the model ends in a spiral or canted state, 0.02 meV per spin below this order. That gain is 6.3% of the cooled state's energy. In that state the Eu–Eu pairs at 5.31 Å that are parallel in this order have a mean cosine of +0.52, and the Eu–Eu pairs at 6.43 Å that are parallel in this order have a mean cosine of 0.00.", "In a classical Monte Carlo (UppASD) the cooled state orders at 1.1 K, against 2.3 K in mean field. Since that state isn't the collinear order that was calculated, neither of its temperatures is given as a value. Couplings from small turns may not hold so far from the calculated order, so they suggest only that turning some spins would lower it.", "The response is on a k-mesh of 54 points, with a smearing of 0.05 eV."]}, "run_times": {"this_property": ["r²SCAN+U single point (12 atoms, 36 k-points, spin-polarised, light settings): 25 s on 4 vCPUs (AMD EPYC).", "r²SCAN+U single point with exchange couplings (12 atoms, 54 k-points, spin-polarised): 7.7 min on 8 vCPUs (Intel Xeon).", "UppASD, classical Heisenberg Monte Carlo temperature scan with the model's ground state (4 spins and 188 couplings per cell, supercells of some thousands of spins): 1.7 min on 2 vCPUs (AMD EPYC).", "Together these used 67 vCPU-minutes."]}}